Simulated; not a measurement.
{"material": "amorphous SiO₂/largely crystalline HfO₂ with an oxide layer of Tb", "family": "dipole layers between amorphous silica and largely crystalline hafnia", "design": {"dopant": "Tb", "codopant": null, "share": 50}, "added_cations_1e14_per_cm2": {"Tb": 7.26}, "method": "Learned potentials made this structure. NEP89 quenched the two films, and PET-MAD relaxed them, and then, with every mass set to 25 u, melted the middle of the stack at 5000 K, held it at 3200 K for 4.5 ps, cooled it to 1400 K in 9 ps and then to 100 K, and relaxed it. r²SCAN in our DFT code at 500 eV (PAW, Γ point, dipole correction) then relaxed it for up to 12 steps, towards 0.12 eV/Å. Atoms tagged 0 stayed where the potentials put them, and those tagged 2 moved as one body. The undoped stacks' and crystalline oxides' values were calculated beforehand in our DFT code, with the same PAW files. A threshold shift is the vacuum step of a blank, which is the same stack with a layer of HfO₂, less this stack's. The learned potential is poor for open 4f shells, so it melted Y in place of Tb, and only the DFT relaxation tells the two apart. There Tb is trivalent, with its 4f electrons held in the core, so their levels are left out of the gap.", "check_against_measurements": "This method missed its check: for six elements, differences between mean shifts were 0.32 V off, where 0.25 was allowed and predicting no change gives 0.44. That supports a large change's direction, and not its size. The other quantities are unchecked. No measured shift was compared for Tb.", "limits": "There is no silicon channel, gate metal or fixed charge, and the layer was put at the interface by hand. The potentials have no explicit long-range electrostatics. PET-MAD's energies favour large dipoles more than r²SCAN's do, so it probably exaggerates differences between layers. The slab's free faces can set its gap. The melt's height is fixed by an assumed volume for each oxide, which the added thickness mostly repeats.", "note": "This is one small glass. Its step scatters from glass to glass by 0.6 to 1.2 V, depending on the layer, so only the mean of many is a prediction. A state's shares are as our DFT code divides it among the atoms, and another division would give other shares.", "caution": "Some of these results are doubtful; see the notes after them.", "zero_of_the_shifts": "The blank only adds HfO₂ to HfO₂, which should shift nothing, yet its vacuum step lies 0.26 ± 0.05 V from that of the stack with no layer, for an unknown cause. So the zero of these shifts is unsure by about that much, and those from the blank were mostly more negative than the measured ones.", "threshold_shift_of_all_cells_V": {"mean": -0.387, "standard_error": 0.08, "cells": 128, "mean_from_the_stack_with_no_layer": -0.123}, "r2SCAN": {"vacuum_step_hafnia_less_silica_eV": -0.884, "slab_gap_eV": 4.06, "highest_filled_state_shares": {"O": 0.95, "Si": 0.0, "Hf": 0.05, "Tb": 0.0}, "lowest_empty_state_shares": {"O": 0.45, "Si": 0.0, "Hf": 0.55, "Tb": 0.0}, "threshold_shift_V": -0.709, "largest_force_left_eV_per_angstrom": 0.104, "dopants": {"Tb": {"effective_coordination_number": 4.83, "oxygen_bond_angstrom": 2.245, "share_of_its_oxygens_on_Si": 0.52, "share_of_its_oxygens_on_Hf": 0.59}}, "Si_O_Si_bridges": 40, "oxygens_on_one_Si": 16, "O_O_bonds": 0}, "structure_from_the_learned_potentials": {"cell_angstrom": [10.5, 10.5, 29.0], "elements": "O O O Si O O Si O O Si Si Si O O Si Si O Si O Si O Si Si Si O O Si O Si O O O Si Si O O Si O O Si O O Si O O O O O O O O O O Si O Si Si O O Si O O O O O O O O Si O O O O O O O Hf Hf Hf Hf Hf Hf O Hf O Hf O O O O Hf O Hf O O O Hf O O Hf O O O O O O Hf Hf O O O O Hf Hf O O O O O O O O O O Hf O O O O O Hf Hf Hf Hf O Hf O Hf O O O O O Hf O O Tb O O O O O O O O O Tb Tb Tb Tb Tb Tb O Tb", "tags": "10010000100000111011110111110010001010000100001011110011000110000111010121122221211111121222112222112211111121212121211121222121221122221212122111111111111111111111", "positions_angstrom": [[4.502, 3.451, 12.887], [1.394, 6.51, 7.315], [8.62, 4.161, 5.058], [10.228, 7.607, 10.898], [8.257, 10.079, 8.598], [5.277, 7.773, 5.53], [3.845, 8.242, 6.098], [9.301, 0.424, 6.496], [4.661, 8.382, 10.065], [4.896, 7.31, 8.808], [1.675, 0.043, 8.683], [8.517, 4.153, 8.186], [9.757, 8.275, 7.229], [2.667, 0.768, 7.646], [8.477, 9.814, 10.183], [6.756, 1.384, 10.987], [7.858, 1.85, 12.118], [6.628, 7.547, 6.384], [4.805, 6.055, 9.877], [2.715, 1.692, 10.663], [3.974, 2.176, 9.766], [8.492, 8.795, 14.562], [4.367, 3.67, 6.1], [4.34, 1.893, 12.985], [8.759, 8.273, 10.601], [9.908, 6.215, 11.706], [8.865, 4.994, 11.307], [0.805, 8.406, 11.727], [2.022, 5.938, 5.933], [6.277, 7.185, 7.95], [7.241, 9.816, 14.401], [3.202, 4.806, 5.966], [3.911, 0.792, 6.636], [8.727, 9.536, 7.147], [6.455, 2.294, 9.655], [3.847, 7.892, 7.702], [1.286, 2.59, 14.526], [3.892, 2.138, 5.678], [4.679, 3.568, 7.69], [0.535, 7.675, 8.036], [0.061, 2.708, 6.227], [8.224, 3.636, 17.755], [7.195, 4.681, 5.728], [7.486, 8.92, 6.316], [1.434, 8.998, 8.28], [0.747, 5.16, 5.216], [10.384, 3.175, 15.103], [3.81, 9.864, 5.855], [0.185, 7.041, 9.456], [7.026, 10.327, 10.7], [2.252, 2.102, 15.78], [8.174, 7.435, 13.68], [7.202, 4.192, 7.266], [10.064, 4.243, 5.877], [9.604, 3.918, 12.252], [4.695, 7.158, 11.183], [5.148, 2.332, 8.618], [7.341, 6.294, 5.667], [0.371, 0.977, 8.482], [6.944, 6.586, 13.004], [2.242, 0.201, 10.164], [2.702, 7.331, 5.343], [9.688, 4.899, 7.329], [8.979, 2.593, 8.302], [5.714, 4.137, 5.25], [3.612, 6.721, 12.266], [6.053, 7.501, 12.036], [8.552, 4.705, 9.733], [9.943, 1.676, 7.351], [4.782, 1.173, 14.418], [5.21, 1.019, 7.632], [3.091, 1.245, 12.226], [9.921, 0.862, 23.942], [6.422, 9.573, 20.276], [2.532, 9.234, 15.478], [1.172, 3.256, 21.926], [2.924, 4.673, 22.408], [1.172, 2.01, 23.514], [8.177, 7.255, 23.517], [8.678, 6.711, 17.174], [6.424, 4.674, 22.407], [8.012, 3.925, 19.702], [2.937, 9.858, 20.308], [7.481, 7.566, 20.122], [0.93, 1.324, 13.584], [1.406, 0.623, 19.796], [7.523, 2.335, 15.173], [8.183, 8.504, 21.935], [6.503, 2.25, 19.524], [1.173, 5.783, 22.127], [9.924, 9.919, 22.42], [1.175, 8.505, 21.934], [1.276, 3.757, 19.771], [1.151, 7.005, 14.664], [9.928, 8.551, 23.897], [2.923, 8.553, 23.89], [8.173, 2.008, 23.512], [2.921, 3.306, 23.882], [4.504, 4.6, 18.283], [10.036, 9.487, 18.063], [9.922, 3.304, 23.888], [4.672, 0.535, 22.123], [8.257, 8.568, 18.651], [1.93, 4.028, 14.028], [6.663, 6.325, 16.909], [5.626, 7.208, 19.431], [4.846, 6.4, 17.668], [1.965, 7.547, 16.37], [4.675, 5.787, 22.119], [10.21, 9.93, 20.029], [6.421, 3.304, 23.878], [3.016, 4.608, 20.333], [2.921, 9.921, 22.416], [6.868, 1.13, 13.874], [2.928, 6.11, 23.936], [6.292, 4.643, 20.341], [8.175, 0.531, 22.128], [9.937, 4.469, 20.313], [1.484, 2.681, 10.736], [0.142, 2.114, 19.248], [2.923, 0.865, 23.938], [4.055, 2.191, 17.808], [1.171, 0.533, 22.129], [4.67, 3.261, 21.924], [6.422, 9.922, 22.416], [8.978, 0.561, 17.482], [6.425, 6.111, 23.935], [2.726, 2.14, 19.991], [8.179, 3.256, 21.926], [8.176, 5.784, 22.124], [3.26, 3.701, 16.803], [4.598, 3.173, 19.757], [4.671, 2.011, 23.508], [4.676, 7.257, 23.514], [9.924, 6.109, 23.94], [9.924, 4.671, 22.412], [0.242, 7.586, 17.496], [1.175, 7.256, 23.518], [3.312, 6.008, 16.249], [6.426, 8.553, 23.888], [5.094, 10.105, 17.996], [4.674, 8.509, 21.932], [6.42, 0.864, 23.936], [4.518, 8.954, 19.554], [1.41, 10.392, 17.908], [7.498, 5.383, 12.06], [1.296, 9.391, 13.495], [8.297, 6.037, 19.131], [8.625, 8.418, 16.142], [9.008, 5.482, 15.693], [3.504, 7.912, 18.04], [6.094, 5.834, 14.149], [5.564, 1.224, 12.099], [4.788, 3.99, 15.604], [9.839, 9.511, 14.123], [1.411, 4.027, 17.77], [6.938, 4.337, 15.685], [9.958, 2.546, 17.133], [10.256, 1.914, 11.742], [3.534, 0.4, 16.541], [10.45, 5.275, 13.995], [3.901, 5.232, 13.849], [9.662, 0.17, 10.787], [7.035, 0.401, 18.586]]}, "structure_after_r2SCAN": {"cell_angstrom": [10.5, 10.5, 29.0], "elements": "O O O Si O O Si O O Si Si Si O O Si Si O Si O Si O Si Si Si O O Si O Si O O O Si Si O O Si O O Si O O Si O O O O O O O O O O Si O Si Si O O Si O O O O O O O O Si O O O O O O O Hf Hf Hf Hf Hf Hf O Hf O Hf O O O O Hf O Hf O O O Hf O O Hf O O O O O O Hf Hf O O O O Hf Hf O O O O O O O O O O Hf O O O O O Hf Hf Hf Hf O Hf O Hf O O O O O Hf O O Tb O O O O O O O O O Tb Tb Tb Tb Tb Tb O Tb", "tags": "10010000100000111011110111110010001010000100001011110011000110000111010121122221211111121222112222112211111121212121211121222121221122221212122111111111111111111111", "positions_angstrom": [[4.053, 3.659, 12.757], [1.394, 6.51, 7.315], [8.62, 4.161, 5.058], [10.086, 7.675, 10.857], [8.257, 10.079, 8.598], [5.277, 7.773, 5.53], [3.845, 8.242, 6.098], [9.301, 0.424, 6.496], [4.666, 8.507, 9.946], [4.896, 7.31, 8.808], [1.675, 0.043, 8.683], [8.517, 4.153, 8.186], [9.757, 8.275, 7.229], [2.667, 0.768, 7.646], [8.35, 9.871, 10.202], [6.66, 1.506, 10.964], [7.787, 1.946, 12.052], [6.628, 7.547, 6.384], [4.732, 6.152, 9.942], [2.702, 1.718, 10.634], [4.018, 2.098, 9.776], [8.176, 8.973, 14.437], [4.367, 3.67, 6.1], [4.155, 2.114, 12.959], [8.602, 8.318, 10.57], [9.708, 6.322, 11.683], [8.673, 5.118, 11.272], [0.662, 8.494, 11.647], [2.022, 5.938, 5.933], [6.277, 7.185, 7.95], [6.93, 9.966, 14.138], [3.202, 4.806, 5.966], [3.911, 0.792, 6.636], [8.727, 9.536, 7.147], [6.472, 2.399, 9.602], [3.847, 7.892, 7.702], [0.851, 2.858, 14.236], [3.892, 2.138, 5.678], [4.679, 3.568, 7.69], [0.535, 7.675, 8.036], [0.061, 2.708, 6.227], [7.341, 3.771, 17.666], [7.195, 4.681, 5.728], [7.486, 8.92, 6.316], [1.434, 8.998, 8.28], [0.747, 5.16, 5.216], [9.962, 3.319, 14.904], [3.81, 9.864, 5.855], [0.094, 7.068, 9.442], [6.889, 10.445, 10.656], [1.875, 2.328, 15.41], [7.939, 7.503, 13.686], [7.202, 4.192, 7.266], [10.064, 4.243, 5.877], [9.401, 4.013, 12.157], [4.573, 7.382, 11.141], [5.148, 2.332, 8.618], [7.341, 6.294, 5.667], [0.371, 0.977, 8.482], [6.696, 6.7, 12.955], [2.18, 0.223, 10.182], [2.702, 7.331, 5.343], [9.688, 4.899, 7.329], [8.979, 2.593, 8.302], [5.714, 4.137, 5.25], [3.404, 7.081, 12.157], [5.923, 7.712, 11.995], [8.461, 4.737, 9.7], [9.943, 1.676, 7.351], [4.651, 1.446, 14.38], [5.21, 1.019, 7.632], [2.988, 1.278, 12.22], [9.166, 1.21, 23.743], [5.716, 9.864, 20.125], [1.996, 9.528, 15.227], [0.416, 3.604, 21.727], [2.169, 5.021, 22.208], [0.416, 2.358, 23.315], [7.422, 7.603, 23.318], [8.089, 6.952, 17.084], [5.668, 5.022, 22.208], [7.259, 4.22, 19.577], [2.223, 10.201, 20.092], [6.774, 7.843, 19.958], [0.557, 1.7, 13.14], [0.661, 0.935, 19.549], [7.297, 2.621, 15.111], [7.428, 8.852, 21.736], [5.712, 2.557, 19.504], [0.418, 6.131, 21.928], [9.169, 10.267, 22.221], [0.42, 8.853, 21.735], [0.534, 4.073, 19.532], [0.603, 7.14, 14.613], [9.172, 8.899, 23.698], [2.168, 8.901, 23.691], [7.417, 2.356, 23.313], [2.166, 3.653, 23.683], [3.838, 4.902, 18.084], [9.341, 9.747, 17.828], [9.167, 3.652, 23.688], [3.917, 0.883, 21.924], [7.597, 8.812, 18.512], [1.447, 4.347, 13.868], [6.054, 6.616, 16.735], [4.936, 7.538, 19.25], [4.228, 6.703, 17.491], [1.372, 7.883, 16.215], [3.919, 6.135, 21.92], [9.45, 10.288, 19.811], [5.665, 3.652, 23.679], [2.262, 4.948, 20.121], [2.166, 10.269, 22.217], [6.747, 1.352, 13.803], [2.172, 6.458, 23.736], [5.564, 5.018, 20.156], [7.42, 0.879, 21.929], [9.204, 4.775, 20.125], [1.56, 2.794, 10.524], [-0.59, 2.437, 18.975], [2.167, 1.213, 23.739], [3.34, 2.493, 17.649], [0.415, 0.881, 21.93], [3.915, 3.609, 21.725], [5.667, 10.27, 22.217], [8.254, 0.805, 17.251], [5.669, 6.459, 23.736], [1.96, 2.475, 19.81], [7.423, 3.603, 21.727], [7.42, 6.132, 21.924], [2.596, 4.001, 16.597], [3.825, 3.488, 19.576], [3.916, 2.358, 23.309], [3.92, 7.605, 23.315], [9.168, 6.457, 23.741], [9.169, 5.018, 22.213], [-0.352, 7.846, 17.374], [0.419, 7.604, 23.319], [2.746, 6.33, 16.068], [5.67, 8.901, 23.688], [4.511, 10.453, 17.865], [3.918, 8.857, 21.732], [5.665, 1.212, 23.737], [3.824, 9.285, 19.373], [0.685, 10.669, 17.686], [7.303, 5.517, 12.006], [0.948, 9.882, 13.199], [7.598, 6.298, 18.97], [8.15, 8.684, 16.036], [8.485, 5.536, 15.802], [2.899, 8.271, 17.815], [5.73, 5.95, 13.988], [5.459, 1.569, 12.075], [4.18, 4.255, 15.44], [9.527, 9.708, 14.044], [0.774, 4.335, 17.534], [6.3, 4.525, 15.669], [9.121, 2.826, 16.839], [10.096, 2.213, 11.162], [3.071, 0.668, 16.311], [9.897, 5.481, 14.017], [3.411, 5.496, 13.681], [9.551, 0.182, 10.854], [6.421, 0.763, 18.551]]}, "notes_on_the_results": {"known_limit": "Where our DFT code holds a lanthanide's 4f shell in the core, it uses pslibrary's PAW files with an added f projector. That projector was set by agreement with VASP, so a repeat in VASP isn't wholly independent. "}, "run_times": ["melt and quench of 2 cells with the learned potential PET-MAD, 64 runs (164 atoms): 2,140 to 5,360 s each on 4 vCPUs (AMD EPYC, Intel Xeon).", "r²SCAN relaxation in our DFT code, 128 runs (164 atoms): 125 to 1,209 s each on 16 vCPUs (AMD EPYC, Intel Xeon).", "HSE06 single point in our DFT code, 4 runs (164 atoms): 485 to 1,834 s each on 16 vCPUs (AMD EPYC, Intel Xeon)."]}